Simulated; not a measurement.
{"material": "amorphous Ca₀.₇Ta₀.₃O₁.₄₅ on GaN", "family": "amorphous insulators on GaN and silicon carbide", "design": {"channel": "GaN", "host": "Ca", "guest": "Ta", "share": 0.3, "nitrogen": 0}, "what": "one cell of amorphous Ca₀.₇Ta₀.₃O₁.₄₅", "formula": "Ca28Ta12O58", "method": "Quenched from the melt with the learned potential PET-MAD, which also gave the vibrations, and relaxed with its cell in r²SCAN (our DFT code). The gap with vibrations is from one snapshot, so its difference from the gap at rest is noisy. A gap is at Γ. It passes over one filled level for every 20 anions, and up to as many empty ones that are spread over fewer than ten atoms. Our DFT code is version 0.2.0, and VASP is version 6.6.1, in our patched build r10. PET-MAD gives forces in two ways, as the gradient of its energy and by a quicker direct prediction, which needn't agree with it. This cell was quenched with the gradient, and the glasses in the method's own check against measurements with the direct forces. The optical permittivity is from r²SCAN in VASP.", "check_against_measurements": {"summary": "Barriers for holes were compared with 18 photoemission values from three groups, mostly of simple oxides on GaN. A change of insulator within one group's values was 0.63 eV off, against 1.03 eV for predicting no change, but among the metal oxides alone it was hardly better than predicting no change. Barriers for electrons failed the same check (1.6 eV off, no better than no change), and oxynitrides, the interface's own dipole and the other properties are unchecked.", "properties": {"barrier for holes": {"bar": "missed, with an error in a change of 0.63 eV, where 0.5 was allowed and predicting no change gives 1.03", "least_change_taken_as_resolved": "0.65 eV"}}, "failed": {"barrier for electrons": "an error in a change of 1.63 eV, against a bar of 0.50 and 1.60 for predicting no change"}}, "known_limit": "Against 12 measured cases on GaN and SiC, ten of this method's conduction edges were within about 0.8 eV, as often high as low. MgO's was about 3 eV too low, and that of an oxide of Al and Ti 1.5 eV too high. So a change in the barrier for electrons between insulators was no better than predicting none.", "caveats": ["By our own rule, a cell is partly crystallised if its cations' strongest Bragg peak is over half a perfect crystal's. Glassy ones have 0.15 to 0.4 of it, and some lie between.", "The hybrid's gaps of these glasses can miss those of real films by about 2 eV either way. Silica's is 9.9 eV against a measured 8.9 (Afanas'ev and Stesmans, 2000), and MgO's barriers on GaN are 2.3 eV for holes and 0.1 for electrons, against a measured 1.2 and 2.8 (Supardan and colleagues, 2019)."], "quench_ps": 13.8, "partly_crystallised": false, "density_g_cm3": 4.753, "optical_permittivity_zz": 3.403, "gap_ev": {"r2scan": 3.95, "hse06": 4.969, "dielectric_dependent_pbe0": 6.104, "dielectric_dependent_pbe0_with_vibrations": 6.074}, "cations": {"Ca": {"anions_around": 5.893, "median_bond_angstrom": 2.36}, "Ta": {"anions_around": 5.5, "median_bond_angstrom": 1.949}}, "largest_force_left_ev_angstrom": 0.017, "structure_from_learned_potential": {"lattice_angstrom": [[11.47, 0.0, 0.0], [0.0, 11.47, 0.0], [0.0, 0.0, 11.47]], "sites_fractional": [["Ca", 0.7053, 0.8511, 0.0807], ["Ca", 0.115, 0.8463, 0.7076], ["Ca", 0.2329, 0.3572, 0.4339], ["Ta", 0.7753, 0.5793, 0.038], ["Ca", 0.828, 0.6251, 0.5777], ["O", 0.0342, 0.2733, 0.4487], ["O", 0.3075, 0.5672, 0.0539], ["Ca", 0.174, 0.9394, 0.3432], ["O", 0.928, 0.6196, 0.3929], ["O", 0.7319, 0.6871, 0.1915], ["O", 0.9289, 0.5676, 0.094], ["O", 0.699, 0.8459, 0.7277], ["O", 0.883, 0.3663, 0.2898], ["Ca", 0.2585, 0.692, 0.2061], ["O", 0.8058, 0.4791, 0.91], ["O", 0.9488, 0.75, 0.6534], ["O", 0.5462, 0.3608, 0.895], ["O", 0.2583, 0.1238, 0.3989], ["Ta", 0.2763, 0.4192, 0.1396], ["O", 0.5655, 0.9202, 0.4079], ["Ta", 0.635, 0.8786, 0.5763], ["O", 0.1044, 0.4898, 0.5273], ["Ca", 0.6749, 0.0765, 0.3767], ["O", 0.4611, 0.7712, 0.1869], ["Ca", 0.5479, 0.5905, 0.2062], ["O", 0.5098, 0.6796, 0.4021], ["Ca", 0.9056, 0.0778, 0.0911], ["Ca", 0.6993, 0.3953, 0.772], ["O", 0.0529, 0.781, 0.9137], ["O", 0.9939, 0.2079, 0.9382], ["O", 0.5644, 0.5967, 0.9953], ["O", 0.6069, 0.4438, 0.3683], ["O", 0.2321, 0.8069, 0.0567], ["Ta", 0.3695, 0.1361, 0.2754], ["O", 0.6077, 0.3202, 0.5948], ["Ca", 0.8886, 0.7754, 0.2887], ["Ca", 0.0875, 0.687, 0.509], ["Ta", 0.0671, 0.847, 0.0661], ["O", 0.0827, 0.7841, 0.2283], ["O", 0.3925, 0.4739, 0.5403], ["Ca", 0.2492, 0.6896, 0.8935], ["O", 0.4586, 0.423, 0.1339], ["O", 0.8602, 0.1093, 0.4443], ["O", 0.2528, 0.9833, 0.6588], ["Ca", 0.4309, 0.2001, 0.9245], ["Ca", 0.7874, 0.2268, 0.5874], ["Ca", 0.5638, 0.7522, 0.8554], ["Ca", 0.876, 0.8205, 0.8283], ["O", 0.6323, 0.5619, 0.6155], ["O", 0.2991, 0.2921, 0.2506], ["Ca", 0.7768, 0.5247, 0.3147], ["O", 0.0333, 0.1475, 0.2286], ["O", 0.7805, 0.1594, 0.2304], ["O", 0.0939, 0.0028, 0.0547], ["O", 0.3157, 0.3502, 0.9751], ["O", 0.7536, 0.7211, 0.9471], ["Ca", 0.1373, 0.1169, 0.5695], ["Ca", 0.0275, 0.4966, 0.2563], ["Ta", 0.0306, 0.3753, 0.6224], ["O", 0.9006, 0.8797, 0.1168], ["O", 0.0719, 0.9037, 0.4951], ["O", 0.4858, 0.0882, 0.7637], ["O", 0.8634, 0.4149, 0.6114], ["O", 0.4816, 0.8448, 0.6322], ["Ca", 0.381, 0.6878, 0.5731], ["Ta", 0.9196, 0.1285, 0.8154], ["Ca", 0.8988, 0.9306, 0.5607], ["Ta", 0.9295, 0.2145, 0.3303], ["O", 0.2248, 0.5108, 0.2728], ["O", 0.5706, 0.9262, 0.9652], ["O", 0.6863, 0.0321, 0.5837], ["O", 0.191, 0.2994, 0.6208], ["O", 0.0658, 0.4413, 0.7679], ["O", 0.9769, 0.993, 0.7355], ["O", 0.2185, 0.6788, 0.6745], ["O", 0.2921, 0.0597, 0.893], ["O", 0.7024, 0.4679, 0.1383], ["Ca", 0.9915, 0.4184, 0.9489], ["Ca", 0.3884, 0.9278, 0.0534], ["Ca", 0.2567, 0.4758, 0.6992], ["Ta", 0.3652, 0.9788, 0.7725], ["O", 0.7545, 0.803, 0.489], ["O", 0.9762, 0.2115, 0.674], ["O", 0.2985, 0.78, 0.3984], ["O", 0.772, 0.1992, 0.7815], ["O", 0.3678, 0.1274, 0.1073], ["O", 0.3749, 0.8332, 0.8505], ["Ca", 0.6599, 0.0284, 0.8192], ["Ca", 0.1738, 0.1786, 0.0358], ["O", 0.3917, 0.5559, 0.8266], ["Ca", 0.6248, 0.3089, 0.2067], ["Ta", 0.4508, 0.8197, 0.3423], ["Ta", 0.5548, 0.4532, 0.5239], ["Ta", 0.4532, 0.4792, 0.9591], ["O", 0.1206, 0.3788, 0.1003], ["O", 0.5185, 0.1793, 0.3202], ["O", 0.3671, 0.9651, 0.2672], ["O", 0.8348, 0.018, 0.9133]]}, "structure_after_r2scan": {"lattice_angstrom": [[11.795, 0.206, 0.177], [0.206, 10.847, 0.069], [0.177, 0.069, 11.535]], "sites_fractional": [["Ca", 0.7029, 0.8989, 0.0585], ["Ca", 0.1028, 0.8715, 0.7177], ["Ca", 0.2835, 0.3801, 0.4571], ["Ta", 0.7577, 0.5927, 0.034], ["Ca", 0.8315, 0.633, 0.5629], ["O", 0.0107, 0.2597, 0.4465], ["O", 0.3415, 0.5296, 0.0768], ["Ca", 0.1503, 0.9482, 0.3322], ["O", 0.9137, 0.6053, 0.3877], ["O", 0.7027, 0.6999, 0.1754], ["O", 0.9013, 0.5882, 0.1063], ["O", 0.7034, 0.8414, 0.7154], ["O", 0.8983, 0.3431, 0.2638], ["Ca", 0.2304, 0.6609, 0.206], ["O", 0.8197, 0.4967, 0.9078], ["O", 0.9481, 0.7592, 0.641], ["O", 0.5498, 0.3459, 0.8565], ["O", 0.2726, 0.1434, 0.4164], ["Ta", 0.2957, 0.374, 0.1459], ["O", 0.5188, 0.8837, 0.4278], ["Ta", 0.6199, 0.8598, 0.5755], ["O", 0.1242, 0.4948, 0.5286], ["Ca", 0.6736, 0.0349, 0.3818], ["O", 0.4265, 0.7472, 0.1871], ["Ca", 0.5342, 0.5713, 0.1911], ["O", 0.4741, 0.6366, 0.3891], ["Ca", 0.9136, 0.0874, 0.0847], ["Ca", 0.7091, 0.4227, 0.7789], ["O", 0.0399, 0.7769, 0.8986], ["O", 0.9785, 0.2231, 0.9408], ["O", 0.5669, 0.5822, 0.9741], ["O", 0.6169, 0.4453, 0.3508], ["O", 0.2095, 0.7588, 0.0408], ["Ta", 0.3719, 0.1367, 0.2867], ["O", 0.6925, 0.4478, 0.5751], ["Ca", 0.8825, 0.7571, 0.2547], ["Ca", 0.1047, 0.7058, 0.5204], ["Ta", 0.0593, 0.8404, 0.0509], ["O", 0.0705, 0.7917, 0.2194], ["O", 0.4389, 0.443, 0.5628], ["Ca", 0.214, 0.6467, 0.8686], ["O", 0.4813, 0.3507, 0.0913], ["O", 0.8273, 0.1224, 0.4617], ["O", 0.2405, 0.0115, 0.7011], ["Ca", 0.4609, 0.1685, 0.9708], ["Ca", 0.8458, 0.2957, 0.5723], ["Ca", 0.5646, 0.7681, 0.8557], ["Ca", 0.8688, 0.8103, 0.8176], ["O", 0.5857, 0.6675, 0.5805], ["O", 0.3812, 0.3177, 0.2921], ["Ca", 0.789, 0.5094, 0.2802], ["O", 0.0173, 0.0813, 0.2561], ["O", 0.7813, 0.1317, 0.2338], ["O", 0.0947, 0.0015, 0.0307], ["O", 0.3311, 0.3281, 0.9368], ["O", 0.735, 0.7431, 0.9413], ["Ca", 0.1385, 0.1297, 0.5677], ["Ca", 0.0394, 0.4468, 0.3546], ["Ta", 0.0749, 0.4102, 0.6711], ["O", 0.8969, 0.8789, 0.0894], ["O", 0.0764, 0.9374, 0.5092], ["O", 0.4599, 0.1229, 0.7645], ["O", 0.9204, 0.4632, 0.6452], ["O", 0.4769, 0.8745, 0.6759], ["Ca", 0.3867, 0.6837, 0.6625], ["Ta", 0.9019, 0.1506, 0.8167], ["Ca", 0.8917, 0.94, 0.5573], ["Ta", 0.9146, 0.1849, 0.3325], ["O", 0.218, 0.468, 0.2737], ["O", 0.5511, 0.9572, 0.949], ["O", 0.6371, 0.0296, 0.5777], ["O", 0.2161, 0.3073, 0.6385], ["O", 0.1018, 0.475, 0.815], ["O", 0.9455, 0.0045, 0.7401], ["O", 0.2085, 0.7074, 0.6779], ["O", 0.3174, 0.0439, 0.929], ["O", 0.6974, 0.4566, 0.1217], ["Ca", 0.9922, 0.435, 0.9849], ["Ca", 0.361, 0.8821, 0.0445], ["Ca", 0.3795, 0.3228, 0.7329], ["Ta", 0.3692, 0.979, 0.7824], ["O", 0.7487, 0.8358, 0.4647], ["O", 0.0045, 0.2438, 0.6995], ["O", 0.2646, 0.7644, 0.3899], ["O", 0.7739, 0.2266, 0.7456], ["O", 0.3108, 0.1789, 0.1373], ["O", 0.3651, 0.8126, 0.8545], ["Ca", 0.6457, 0.0605, 0.7748], ["Ca", 0.1797, 0.1842, 0.9779], ["O", 0.3889, 0.5399, 0.8144], ["Ca", 0.6262, 0.2877, 0.2103], ["Ta", 0.4126, 0.7992, 0.3413], ["Ta", 0.5646, 0.5153, 0.4947], ["Ta", 0.4567, 0.4586, 0.9449], ["O", 0.1485, 0.3563, 0.0894], ["O", 0.5306, 0.1194, 0.2823], ["O", 0.3444, 0.9588, 0.2605], ["O", 0.8023, 0.0588, 0.9205]]}, "run_times": ["r²SCAN and HSE06 on the channel's crystal in our DFT code (4 atoms): 11 s on 16 vCPUs (Intel Xeon).", "melt and quench of the insulator on the channel with PET-MAD, 10 runs (290 atoms): 857 to 1,846 s each on 16 vCPUs (AMD EPYC, Intel Xeon).", "r²SCAN relaxation of the stack in our DFT code, 10 runs (380 atoms): 488 to 1,270 s each on 16 vCPUs (Intel Xeon).", "melt, quench and vibrations of the glass with PET-MAD, on its energy's gradient, 6 runs (98 atoms): 2,858 to 3,269 s each on 4 vCPUs (AMD EPYC).", "r²SCAN relaxation of the glass in our DFT code, 6 runs (98 atoms): 132 to 413 s each on 16 vCPUs (AMD EPYC, Intel Xeon).", "levels of the glass in our DFT code, once with HSE06 and twice with dielectric-dependent PBE0, 6 runs (98 atoms): 267 to 1,191 s each on 16 vCPUs (AMD EPYC, Intel Xeon)."]}